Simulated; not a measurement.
{"formula": "LaAl2", "space_group": "Fd-3m", "property": "the elastic constants, and the bulk, shear and Young's moduli", "method": {"name": "small strains, starting from the crystal as relaxed in revPBE+D3", "program": "our DFT code", "run_in": "revPBE+D3", "as_run": ["Our DFT code strained the relaxed crystal, in revPBE+D3."], "in_general": "The cell is strained slightly along each independent direction, its atoms are relaxed, and the elastic constants are read from the stresses, in the ground state's own method and magnetic order. The moduli are Hill's means for a dense polycrystal at 0 K. They say how a perfect crystal gives at first, and nothing of when it yields or breaks. Our DFT code, VASP or ABINIT gives the forces and stresses, and our own scripts fit the constants to them. Outside our DFT code they also relax the atoms, and they correct VASP's stress for its cutoff."}, "notes": ["Our DFT code strained the relaxed crystal, in revPBE+D3."], "structure": {"origin_choice": 2, "cell": {"a": 7.997}, "sites": [["La", "8a", 0.125, 0.125, 0.125], ["Al", "16d", 0.5, 0.5, 0.5]], "relaxed_in": "revPBE+D3", "starting_structure": "a calculated one from the Materials Project"}, "values": {"bulk_modulus_in_GPa": 73, "shear_modulus_in_GPa": 52, "Young's_modulus_in_GPa": 126}, "notes_on_the_results": {"notes": ["Elastic constants in GPa (atoms relaxed under strains of about 2%): C₁₁ = 154, C₁₂ = 33.3, C₄₄ = 46.8.", "A polycrystal, by Hill's mean: bulk modulus 73.5 GPa, shear modulus 51.8 GPa, Young's modulus 126 GPa, Poisson's ratio 0.21."]}, "run_times": {"this_calculation": ["Our DFT code, revPBE+D3 relaxation in a fixed cell for the elastic constants, 2 runs (6 atoms, 12×12×12 k-mesh, 3 steps): 6 to 17 s each on 16 vCPUs."]}}